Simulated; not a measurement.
{"formula": "Ni3Pt3Al2", "space_group": "Pmmm", "property": "optical response and colour of a metal", "method": {"name": "r²SCAN", "program": "dft", "known_error": "In our tests on 21 metals, its reflectance near 633 nm missed the measured one by 4 percentage points in the median, but by 19 to 28 in copper, TiN and AuAl₂, and in an earlier test by 38 in VN."}, "notes": ["The spectrum is that of independent particles, without local fields or spin–orbit coupling. The free electrons' damping isn't calculated, but taken as 0.1 eV. The transitions between bands are smeared by 0.1 eV, and their lifetimes, which would smooth peaks and dips, are left out.", "A reflectance is a flat surface's at normal incidence, and the colour is that of its mirror reflection in daylight. They and ε are means over polarisations. The film is free-standing and has that mean ε, and the sunlight is AM1.5G. The sphere is far smaller than the wavelength, and a value for a range is a mean over photon energy.", "These are the figures of the magnetic order that is given, and can change much with that order. The plasma energy and colour can be far off if the moments are false.", "The lowest plasmon is taken as the first energy at which ε₁ rises through zero with an ε₂ under 2, or under 5 if that zero is sharp. The strongest peak of energy loss can lie far higher. Over 8 eV ε₁ often grazes zero, so the plasmon can be many eV wide, and another zero could have counted. Its energy hasn't been tested against measurement.", "The remaining notes are on the crystal's structure and ground state.", "r²SCAN can give a metal moments that are too large, or that the real one lacks, and can choose the wrong order."], "values": {"unscreened_plasma_energy_of_free_electrons_eV": 4.12, "least_unscreened_plasma_energy_over_polarisations_eV": 4.0, "polarisation_of_plasmon_and_onset": "none, as they are those of the mean ε", "lowest_plasmon_eV": 18.44, "interband_onset_eV": null, "reflectance_percent": {"450 nm": 61, "550 nm": 65, "633 nm": 63, "650 nm": 64}, "permittivity_at_633_nm": {"ε1": -4.7, "ε2": 31}, "interband_ε2": {"0.5 eV": 23, "0.75 eV": 32, "1 eV": 45, "1.25 eV": 44, "1.5 eV": 39, "2 eV": 30, "3 eV": 13, "5 eV": 6.9}, "plasmonic_quality_−ε1/ε2_at_633_nm": 0.15, "colour_CIELAB": {"L*": 84, "a*": -2, "b*": 3, "C*": 3}, "sunlight_absorbed_by_an_opaque_piece_percent": 37, "daylight_through_a_10_nm_film_percent": 15, "width_of_hyperbolic_range_eV": 0.0, "absorption_of_a_small_sphere_in_water_um2_per_um3": {"400 to 700 nm": 13, "700 to 1350 nm": 3.3}, "mean_interband_ε2_from_800_to_2500_nm": 38}, "structure": {"cell": {"a": 3.787, "b": 3.839, "c": 7.139}, "sites": [["Ni", "1a", 0, 0, 0], ["Ni", "2s", 0.5, 0, 0.2427], ["Pt", "1c", 0, 0, 0.5], ["Pt", "1f", 0.5, 0.5, 0], ["Pt", "1h", 0.5, 0.5, 0.5], ["Al", "2r", 0, 0.5, 0.2453]], "relaxed_in": "r²SCAN", "starting_structure": "a calculated one from the Alexandria database"}, "ground_state": {"method": "r²SCAN", "program": "dft", "energy_above_hull_meV_per_atom": 16, "magnetic_order": "ferromagnetic"}, "notes_on_the_results": {"notes": ["The free electrons' plasma energy is 4.12 eV (4.0 along a, 4.0 along b and 4.3 along c). The mean ε₁ first rises through zero at 0.60 eV, but with an ε₂ of 33 that is too damped to count as a plasmon. The lowest zero that is sharp, or has little loss, is the plasmon at 18.44 eV.", "Up to 8 eV, the mean ε₂ of the transitions between bands has a local peak of 47 at 1.1 eV. It is already over 1 at 0.3 eV, the lowest energy that is looked at, so no onset is given. A clear window, in which it stays under 1 just above the plasmon, is looked for only where the plasmon lies under 5 eV.", "At 633 nm, depending on the polarisation, it reflects 62% along a, 61% along b and 67% along c, a contrast of 6 points.", "The absorption of a small sphere of it in water has no strong, clear peak between 0.5 and 5 eV, but rises to 66 μm² per μm³ by 5 eV. The sphere's plasmon needs ε₁ near −3.5 and a small ε₂.", "From 6.47 eV to 8 eV, the highest that is looked at, ε₁ is negative for one polarisation and positive for another, and that is the widest of several such stretches. But to count as hyperbolic it has to be larger in size than ε₂ in both, and no such range is 0.05 eV wide. Within that stretch it comes nearest at 7.03 eV, where ε is −0.29 + 6.0i along a, 0.85 + 5.7i along b and −0.95 + 6.5i along c."]}, "run_times": {"this_property": ["r²SCAN single point with independent-particle optics (8 atoms, 924 k-points, 462-point k-mesh for the optics, 124 bands, k·p interpolation between the k-points, spin-polarised): 74 s on 16 vCPUs (AMD EPYC)."]}}